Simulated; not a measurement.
{"formula": "CaCu2Al2", "space_group": "P4/nmm", "property": "Bader charges", "method": {"name": "r²SCAN, with Bader's analysis of the density", "program": "our DFT code", "known_error": "In our tests on over 100 crystals, our DFT code's and VASP's mean charges of an element differed by 0.01 e in the median, and by about 0.3 e at most, in perchlorates, where our DFT code's match a calculation with all the electrons."}, "notes": ["Sites are numbered by element in the order of the structure's list, and are given only where an element's atoms differ by 0.05 e or more.", "A Bader charge is not an oxidation state: in a salt it's usually smaller, and in an alloy it also counts how the atoms share the space.", "Our own script averages the atoms' charges, and gives any maximum of the density on a bond between two like atoms of a non-metal or metalloid to those atoms.", "Electrons between the atoms, as in an electride, count as an atom's unless the density has a maximum there."], "caution": "The crystal's structure or ground state is in some doubt; see the notes after the results.", "values": {"mean_charges_e": {"Ca": 1.39, "Cu": -1.74, "Al": 1.04}, "charges_of_unlike_sites_e": {"Cu1": -1.38, "Cu2": -2.1}, "mean_basin_volumes_Å3": {"Ca": 13.9, "Cu": 24.7, "Al": 12.8}}, "structure": {"origin_choice": 2, "cell": {"a": 4.176, "c": 10.202}, "sites": [["Ca", "2c", 0.25, 0.25, 0.247], ["Cu", "2a", 0.75, 0.25, 0], ["Cu", "2c", 0.25, 0.25, 0.635], ["Al", "2b", 0.75, 0.25, 0.5], ["Al", "2c", 0.25, 0.25, 0.8773]], "relaxed_in": "r²SCAN", "starting_structure": "a calculated one from the Alexandria database"}, "ground_state": {"method": "r²SCAN", "program": "our DFT code", "energy_above_hull_meV_per_atom": 58, "magnetic_order": "none"}, "notes_on_the_results": {"notes": ["The remaining notes are on the crystal's structure and ground state.", "Another structure of this formula, one from Alexandria in space group I4/mmm, lies 13 meV per atom below the crystal."]}, "run_times": {"this_property": ["Our DFT code, r²SCAN single point with Bader charges (10 atoms, 486 k-points): 56 s on 4 vCPUs (Intel Xeon)."]}}